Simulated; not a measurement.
{"step": "SiN* → N* + Si*", "face": "Al₃Ti(110)", "about": "Part of a survey of atoms and small clusters of C, B, Si and P, some with N or O, which a precursor or co-reactant might leave in the thermal atomic layer deposition of Al3Ti on itself. The slab was cut from the crystal at rev-vdW-DF2's lattice (a = 3.833, c = 8.610 Å), and is 8.1 Å thick, with its lowest 57% of atoms held and Al outermost. In rev-vdW-DF2 it had the lowest surface energy of 23 endings of 9 low-index faces that aren't polar, each in its smallest cell, at chemical potentials midway between those of the film's equilibria with its two neighbouring solids. In rev-vdW-DF2's tests of this slab with Cl, CO and an adatom, a finer k-mesh than the energies' moved an energy of adsorption by up to 0.03 eV (1.9%), a wider cell (where the site was the same) by 0.007 eV (0.5%), and more held layers by 0.07 eV (4.5%), where the percentages are of those energies' mean size.", "method": "Plane-wave PAW DFT in our DFT code. rev-vdW-DF2 made the structures and vibrations, from starts that learned potentials proposed, and r²SCAN+rVV10, optB88-vdW and RPBE are single points on those structures. optB88-vdW is close kin to rev-vdW-DF2, so their agreement shows little, and RPBE has no dispersion, so it binds large fragments too weakly. A star marks what is adsorbed. Each fragment is alone in its cell on a clean face, where a film that grows is crowded and rough. Energies are electronic, with no zero-point energy unless they say so. The slab is Al66Ti18, with its lowest 48 atoms held, in a cell of 1.40 nm² by 22.5 Å, with a dipole correction. Its k-mesh is 2×2 shifted for structures and 3×3 shifted for energies, which are extrapolated from a Gaussian smearing of 0.2 eV. Each energy had a search for lower electronic states. rev-vdW-DF2's also tested for a magnet, and the other methods have spin only where it found one. Wavenumbers are with the slab held still, so by the reduced mass the stretch of a bond to one of its atoms is too low, by up to about half where that atom is much the lighter. Reactants and products are each at their lowest found, and apart, from runs that aren't among those timed here. Atoms count as bonded within 1.22 times the sum of their covalent radii plus 0.1 Å, and hollows of different stacking aren't told apart.", "search": "The learned potential PET-MAD began 18 scans and 40 guesses with the bonds half made, and refined the lowest, which it also tried at 24 other places. Another learned potential climbed from 32 copies of the lowest tops. DFT tried 1 of the lowest paths, and a lower one may exist. Moves between sites and conformers are taken to be faster than the step. One calculator jumped between all these structures, which is the likely cause of any warning on its trajectory's energy.", "known_errors": ["Against 15 barriers of small molecules on Ru, Rh, Ir and NiAl, derived from measurements (three are those of functionals that match molecular beams, one of them RPBE), the mean absolute error was 0.41 eV (46% of the mean size) in rev-vdW-DF2, 0.50 (55%) in r²SCAN+rVV10, 0.35 (39%) in optB88-vdW and 0.16 (18%) in RPBE. On average rev-vdW-DF2 put the 7 from the gas 0.56 eV (77%) too low, the 5 splittings on the surface 0.29 eV (31%) too low and the 3 recombinations 0.28 eV (22%) too high. In rev-vdW-DF2, 29 differences between them of over 0.2 eV (0.87 on average) were 58% off, and 86% had the right sign. So rev-vdW-DF2 missed our pass mark (0.2 eV and 25%, with differences under 50% off and 85% right in sign). RPBE met it. Trends between faces are barely tested. No measured case had a halogen, a precursor or a large ligand, or was on Mo or a silicide.", "No measured case had B, Si, P, a bare cluster or a C–C scission, and the error in an energy of formation grows with each atom.", "A random 162 steps were searched again on PET-MAD alone, about three times as hard and from another seed. In rev-vdW-DF2 its top was over 0.1 eV lower (about 14% of a typical barrier) in 24, and that much higher in 11. Only 10 of the lower ones were converged saddles that lead to the products, and those were at most 0.5 eV lower.", "As a test of the program alone, VASP made r²SCAN+rVV10 single points on the same structures for 1099 steps of smaller fragments without spin. Its barriers differed from our DFT code's by a mean 0.004 eV (0.6% of their mean size), and by at most 0.03."], "outcome": "The top is a saddle that was converged on DFT's forces, with a negative curvature along its mode. DFT relaxations from its two sides gave the structures before and after it. Those could stop at 0.05 eV/Å, so either may be a shelf and no true minimum.", "top_above_the_reactants_eV": {"rev-vdW-DF2": 0.5, "r²SCAN+rVV10": 0.54, "optB88-vdW": 0.52, "RPBE": 0.48, "range": "0.06 eV, 12% of their mean size (0.04 eV without RPBE)"}, "reaction_energy_eV": {"rev-vdW-DF2": 0.03, "r²SCAN+rVV10": -0.01, "optB88-vdW": 0.03, "RPBE": -0.03, "range": "0.06 eV, of values near zero (0.04 eV without RPBE)", "signs": "too near zero to tell"}, "rates": {"about": "By transition-state theory, at kT/h over the highest in free energy of the top and the two sides, with no tunnelling, diffusion or count of equivalent paths. Where two fragments meet, a constant is per site, and is to be multiplied by both coverages. The adsorbate's atoms vibrate harmonically on a rigid slab, with imaginary modes and those under 50 cm⁻¹ raised to that, which understates the entropy of what is loosely bound.", "°C": [200, 300, 400], "forward": {"rev-vdW-DF2_zero_point_change_to_the_top_eV": -0.02, "rev-vdW-DF2_prefactor_over_the_top_at_300_°C_per_s": "3.7e+12", "log10_rate_constant_per_s": {"rev-vdW-DF2": [7.4, 8.3, 9.0], "r²SCAN+rVV10": [6.9, 7.9, 8.6], "optB88-vdW": [7.2, 8.1, 8.8], "RPBE": [7.6, 8.5, 9.1], "range": [0.7, 0.6, 0.5], "range_without_RPBE": [0.5, 0.4, 0.4]}}, "backward": {"rev-vdW-DF2_zero_point_change_to_the_top_eV": -0.01, "rev-vdW-DF2_prefactor_over_the_top_at_300_°C_per_s": "2.9e+12", "log10_rate_constant_per_s": {"rev-vdW-DF2": [7.6, 8.5, 9.1], "r²SCAN+rVV10": [6.7, 7.7, 8.4], "optB88-vdW": [7.4, 8.3, 8.9], "RPBE": [7.2, 8.1, 8.8], "range": [0.9, 0.8, 0.7], "range_without_RPBE": [0.9, 0.8, 0.7]}}}, "in_rev-vdW-DF2": {"apart": {"SiN*": "N to 2 Al and 1 Ti; Si to 2 Al and 1 Ti", "N*": "N to 2 Al and 1 Ti", "Si*": "Si to 5 Al"}, "along_the_path": {"before": {"eV_against_the_top_on_the_structures_mesh": -0.46, "parting_N1–Si2_Å": 1.79, "bonded": "N to 2 Al and 1 Ti; Si to 3 Al and 1 Ti"}, "top": {"eV_against_the_top_on_the_structures_mesh": 0.0, "parting_N1–Si2_Å": 2.47, "bonded": "N to 2 Al and 1 Ti; Si to 4 Al and 1 Ti"}, "after": {"eV_against_the_top_on_the_structures_mesh": -0.37, "parting_N1–Si2_Å": 3.54, "bonded": "N to 2 Al and 1 Ti; Si to 5 Al and 1 Ti"}}, "at_the_top": {"bonds_to_the_slab_Å": {"N1–Al(s)": [1.85, 1.86], "N1–Ti(s)": [1.96], "Si2–Al(s)": [2.49, 2.59, 2.66, 2.94], "Si2–Ti(s)": [2.95]}, "bader_charge_e": -2.93, "bader_charges_e": {"N1": -2.0, "Si2": -0.93}, "work_function_eV": {"clean": 4.3, "with_it": 4.34}, "d_band_centre_of_the_bonded_atoms_when_clean_eV": 1.23, "largest_move_of_a_slab_atom_Å": 0.39, "wavenumbers_cm-1": "132i 221 256 394 449 551", "structure_Å": "N1 0.00 0.00 0.49; Si2 2.06 -1.25 1.02; Ti(s) -0.04 -1.21 -1.05; Al(s) 1.39 1.17 0.14; Al(s) -1.56 0.94 0.09; Al(s) 2.68 -1.33 -1.39; Al(s) 1.27 -3.53 0.08; Al(s) 3.97 0.76 0.03"}}, "run_times": ["a search for a fragment's poses with the learned potential PET-MAD (86 atoms): 176 s on 16 vCPUs (Intel Xeon).", "a search for a step's saddles with the learned potential PET-MAD (86 atoms): 342 s on 16 vCPUs (AMD EPYC).", "rev-vdW-DF2 search for a saddle and its ends in our DFT code, with the learned potential PET-MAD choosing the steps (86 atoms): 348 s on 16 vCPUs (AMD EPYC).", "rev-vdW-DF2 relaxation of a slab in our DFT code (84 atoms): 22 s on 16 vCPUs (AMD EPYC).", "rev-vdW-DF2 single point on a slab in our DFT code, with a search for lower electronic states, 3 runs (84 to 86 atoms): 23 to 545 s each on 16 vCPUs (AMD EPYC, Intel Xeon).", "r²SCAN+rVV10 single point on a slab in our DFT code, with a search for lower electronic states, 2 runs (84 to 86 atoms): 110 to 254 s each on 16 vCPUs (AMD EPYC, Intel Xeon).", "optB88-vdW single point on a slab in our DFT code, with a search for lower electronic states, 2 runs (84 to 86 atoms): 43 to 122 s each on 16 vCPUs (AMD EPYC, Intel Xeon).", "RPBE single point on a slab in our DFT code, with a search for lower electronic states, 2 runs (84 to 86 atoms): 31 to 36 s each on 16 vCPUs (AMD EPYC).", "searches for saddles and their ends with a learned potential, and not DFT (86 atoms): 14 s on one shared H100.", "rev-vdW-DF2 force constants of an adsorbate by finite differences in our DFT code (86 atoms): 114 s on 16 vCPUs (AMD EPYC)."]}